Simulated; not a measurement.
{"formula": "Pd4SnSb", "space_group": "C2/m", "property": "Mössbauer parameters", "of": {"nucleus": "119Sn"}, "method": {"name": "r²SCAN", "program": "dft", "known_error": "In our tests its isomer shifts missed 27 measured ones by 0.12 mm/s on average, and its splittings were typically a quarter off, and too large for tin(II)."}, "notes": ["The parameters are for atoms at rest. Velocities are for the γ ray of 23.87 keV. The splitting has the sign of eQVzz, for the excited level's tabulated quadrupole moment Q of −132 mb (Stone, IAEA, INDC(NDS)-0833, 2021).", "The isomer shift is against CaSnO₃ or SnO₂, from the density at the nucleus by a straight line that is fitted to the measured shifts of 27 sites. How well it ranks similar crystals hasn't been tested.", "Spin–orbit coupling is left out, which can move the gradients at and beside Sn and Sb. In our tests it moved some heavy elements' by next to nothing, and Bi's in Bi₂Se₃ by over half."], "values": {"sites": {"Sn": {"isomer_shift_mm_per_s": 1.86, "quadrupole_splitting_mm_per_s": -1.86, "Vzz_1e21_V_per_m2": 21.0, "asymmetry": 0.64, "Vzz_axis": "at 53° to its shortest bond (to Pd)"}}}, "structure": {"cell": {"a": 8.096, "b": 4.645, "c": 5.657, "beta": 90.69}, "sites": [["Pd", "4i", 0.1728, 0, 0.5929], ["Pd", "4i", 0.3296, 0, 0.0942], ["Sn", "2a", 0, 0, 0], ["Sb", "2d", 0, 0.5, 0.5]], "relaxed_in": "r²SCAN", "starting_structure": "a calculated one from the Alexandria database"}, "ground_state": {"method": "r²SCAN", "program": "dft", "energy_above_hull_meV_per_atom": 63, "magnetic_order": "none"}, "notes_on_the_results": {"notes": ["By Löwdin's projections, Sn's valence shell holds 1.44 s and 2.59 p electrons, of which the p orbital along the axis of Vzz holds 0.71 electrons, and the two across it 0.94 each on average. These counts move charge from anions to cations, so they compare only between sites with like neighbours, and to about 0.03 electron. In our tests such counts followed large changes of a gradient, but not always those of about 10%. In a few test crystals an s electron was worth about +3.6 mm/s of shift, and a p electron −0.4.", "The remaining notes are on the crystal's structure and ground state.", "Another structure of this formula, one from Alexandria in space group Pnma, lies 50 meV per atom below the crystal."]}, "run_times": {"this_property": ["r²SCAN single point with electric field gradients, 2 runs (6 atoms): 17 s (1,764 k-points) and 26 s (3,888 k-points) on 16 vCPUs (AMD EPYC).", "r²SCAN single point (6 atoms, 847 k-points): 37 s on 4 vCPUs (AMD EPYC).", "Together these used 14 vCPU-minutes."]}}